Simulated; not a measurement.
{"formula": "GeSi", "space_group": "F-43m", "property": "point defect", "of": {"defect": "Ta on Ge's site"}, "method": {"name": "r²SCAN supercell at one k-point, searched from several starting structures in PBEsol, corrected for its size, and set against HSE06's band edges, with the energies of the states that are stable or nearly so from a larger supercell of 128 atoms", "program": "VASP 6.6.1, with our DFT code for the band edges and the permittivity, and pydefect 0.10.1 for the correction", "known_error": "Twenty-nine levels of Ti to Cu, nearly all in tetrahedral semiconductors, were 0.2 eV from measured ones on average, but both in gaps of over 3.5 eV were 0.8 too high; formation energies were 0.5 eV off for Schottky and Frenkel pairs, nearly all in halides, and a like calculation of neutral oxygen vacancies was 0.8 eV off; those tests had no larger supercell and no 4d or 5d guest."}, "notes": ["Where Ta has a partly filled d or f shell, its levels are less sure, since r²SCAN misplaces such a shell.", "Spin–orbit coupling is left out, though it is strong in the 5d shell of Ta, so any level or spin that involves that shell is less sure."], "caution": "Some of these results are doubtful; see the notes after them.", "structure": {"cell": {"a": 5.545}, "sites": [["Ge", "4a", 0, 0, 0], ["Si", "4c", 0.25, 0.25, 0.25]], "relaxed_in": "r²SCAN", "starting_structure": "a calculated one from the Materials Project"}, "values": {"host_band_gap_eV": 1.1, "stable_charges": [1, 0, -1], "transition_levels": [{"charges": "+1/0", "above_valence_band_eV": 0.19, "below_conduction_band_eV": 0.91}, {"charges": "0/-1", "above_valence_band_eV": 0.55, "below_conduction_band_eV": 0.55}], "formation_energy_with_fermi_level_at_valence_band_top_eV": {"+1": 4.48, "0": 4.67, "-1": 5.21, "-2": 6.85}, "formation_energy_with_fermi_level_in_mid_gap_eV": 4.67, "growth_for_these_energies": {"favours_the_defect": "most", "chemical_potentials_from_elements_at_0_K_eV": {"Ta": -1.38, "Ge": 0.0}, "in_equilibrium_with": ["the phases into which the crystal would decompose, in its place", "elemental Ge", "elemental Si", "solid TaSi₂ from the Materials Project"]}, "unpaired_electrons": {"+1": 0, "0": 1, "-1": 2}, "capture_of_a_carrier": {"charge_before": 0, "captures": "electron", "zero_phonon_line_eV": 0.55, "relaxation_energy_eV": 0.1, "mean_phonon_energy_meV": 33, "huang_rhys_factor": 3.2, "classical_barrier_to_nonradiative_capture_eV": 0.49, "emission_peak_if_radiative_eV": 0.45, "emission_width_at_300_K_eV": 0.18}}, "ground_state": {"method": "r²SCAN", "program": "our DFT code", "energy_above_hull_meV_per_atom": 13, "magnetic_order": "none"}, "notes_on_the_results": {"notes": ["Charges from +1 to −3 were calculated, in a supercell of 54 atoms whose images lie 11.8 Å apart. There, at one mean-value k-point, away from Γ, VASP relaxed 20 defect structures with PBEsol, and then, with r²SCAN, the best at each charge that the defect held. A relaxation stops, often at its first step in the second functional, once it is predicted to gain under 4 meV more in the first or 8 meV in the second, and that gain is counted. One that runs out of steps may have up to 50 meV left. The size correction (after Kumagai and Oba) uses a static permittivity of 13.0.", "Aligned by the mean electrostatic potential, HSE06's valence-band top lies 0.20 eV below r²SCAN's, and its conduction-band bottom 0.13 eV above r²SCAN's, whose gap is 0.78 eV with the supercell's settings. Unless it is said below, a deep level stays put while those edges move, so its depth changes by that edge's shift.", "With r²SCAN, VASP also relaxed the states that are stable or nearly so in a larger supercell, of 128 atoms whose images lie 15.7 Å apart, and corrected them likewise. That changed their energies by +0.11 eV at +1, +0.06 eV at 0 and −0.05 eV at −1. The results include those changes, while the structures, the relaxation that follows a capture and any other state's energy are the first cell's. Counting from the valence-band top, the first cell alone gave (+1/0) at 0.24 eV; (0/−1) at 0.65 eV. A still larger cell might move (0/−1) by up to as much again, either way.", "At a charge of +1, it has 4 Si at 2.45 to 2.73 Å, where Ge had 4 Si at 2.40 Å, and lies 0.8 Å off the site. At a charge of 0, with one unpaired electron and 78% of the atoms' spin on one Ta, it has 4 Si at 2.47 to 2.51 Å, where Ge had 4 Si at 2.40 Å. At a charge of −1, with two unpaired electrons and 77% of the atoms' spin on one Ta, it has 4 Si at 2.46 to 2.50 Å, where Ge had 4 Si at 2.40 Å.", "These energies put the crystal 13 meV per atom above its competing phases of other formulas, which is within the functional's error, so it is taken as level with them, which narrows the chemical potentials' range or fixes them.", "At a charge of 0 the defect can capture an electron from the conduction-band bottom, which frees 0.55 eV. The atoms then move, by 1.7 amu^½ Å in mass-weighted distance, and give 0.10 eV to phonons, so the emission peaks at 0.45 eV. By the forces that set off that motion, the phonons' mean energy is 33 meV, and so the Huang–Rhys factor is 3.2. That makes the band 0.14 eV wide at half its height in the cold, and 0.18 eV at 300 K. The two states' parabolas cross 0.49 eV up, which is the classical barrier to capture without light. Any error in HSE06's gap passes into these energies. Stiff modes rule the phonons' mean energy, so the Huang–Rhys factor is a lower bound. This isn't the light of a transition within Ta's own d or f shells, which wasn't calculated. In our tests in GaN, this method's emission peaks were 0.15 to 0.9 eV too low.", "With the Fermi level at the valence-band top, the formation energy is 8.69 eV at a charge of −3. By these runs that charge is never stable, and in a larger cell the defect may not keep it.", "The level (+1/0) lies inside r²SCAN's own valence band, and would leave the gap if it moved with that edge to HSE06's. Each charge's spin was chosen at a k-point that splits degenerate levels, and in PBEsol unless another came close there, so a higher one may be the true one. Only the nearest neighbours are listed, so longer bonds may be left out.", "Another form of this crystal is 5 meV per atom lower, so this one may be unstable to a distortion that this supercell can't hold.", "The functionals r²SCAN, HSE06 and DD-RSH-CAM agree that this defect can turn positive (a donor level) or negative (an acceptor level), and that it is stable at a charge of +1, 0 and −1. A level counts here however deep it is, and needn't dope the crystal. Of the levels that can be compared, (0/−1) differs most: r²SCAN, HSE06 and DD-RSH-CAM put it 50%, 58% and 56% of the way up their gaps, and differ by 8% of the gap. These results aren't independent: each hybrid starts from r²SCAN's structures and spins and tries no other charge, and r²SCAN takes HSE06's band edges.", "Across a series of dopants on Ge's site in this crystal, r²SCAN, HSE06 and DD-RSH-CAM mostly agree on the trend of the levels that all three give as values. Among 18 dopants, 131 pairs of those levels have the same charges and lie at least 5% of the gap apart in some functional, and all three put 125 of these pairs in the same order. That leaves out any level that one of them doesn't settle, on which they may agree less. On whether a dopant can turn positive, negative, both or neither anywhere in the gap, they agree for 22 of the 24 whose stable charges all three give.", "The remaining notes are on the crystal's structure and ground state.", "At its size, the gap in r²SCAN is typically 20 to 40% too narrow, by our tests, and can be under half the real one."]}, "run_times": {"this_property": ["Our DFT code, r²SCAN single point (2 atoms, 6×6×6 k-mesh): 2 s on 4 vCPUs (AMD EPYC 9R05).", "Our DFT code, HSE06 single point with band energies (2 atoms, 7×7×7 k-mesh, bands at 3 k-points): 6 s on 16 vCPUs (AMD EPYC).", "Our DFT code, r²SCAN single point with band energies (2 atoms, 432 k-points, bands at 4 k-points): 3 s on 4 vCPUs (Intel Xeon 6975P-C).", "Our DFT code, r²SCAN DFPT Γ-point phonons, permittivity and Born charges with their ground state (2 atoms, 7×7×7 k-mesh, 10×10×10 k-mesh for the density and further k-points of its own for the field's response): 12 s on 4 vCPUs (Intel Xeon 6975P-C).", "pydefect, finite-size charge corrections, 26 runs: 2 to 4 s each on 4 vCPUs (Intel Xeon), summing to 61 s.", "Its runs, timed or not, include those on the perfect crystal, and any on an element, but not those behind its hull of competing phases."]}}